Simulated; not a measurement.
{"material": "amorphous SiO₂/largely crystalline HfO₂ with an oxide layer of 75% Na and 25% Ti", "family": "dipole layers between amorphous silica and largely crystalline hafnia", "design": {"dopant": "Ti", "codopant": "Na", "share": 75}, "added_cations_1e14_per_cm2": {"Na": 5.44, "Ti": 1.81}, "method": "Learned potentials made this structure. NEP89 quenched the two films, and PET-MAD relaxed them, and then, with every mass set to 25 u, melted the middle of the stack at 5000 K, held it at 3200 K for 4.5 ps, cooled it to 1400 K in 9 ps and then to 100 K, and relaxed it. r²SCAN at 500 eV (PAW, Γ point, dipole correction) then relaxed it for up to 12 steps, towards 0.12 eV/Å. Atoms tagged 0 stayed where the potentials put them, and those tagged 2 moved as one body. The undoped stacks' and crystalline oxides' values were calculated beforehand in the DFT code, with the same PAW files. A threshold shift is the vacuum step of a blank, which is the same stack with a layer of HfO₂, less this stack's.", "check_against_measurements": "This method missed its check: for six elements, differences between mean shifts were 0.32 V off, where 0.25 was allowed and predicting no change gives 0.44. That supports a large change's direction, and not its size. The other quantities are unchecked. No measured shift was compared for Na. Measured with Ti alone, in other stacks: about +0.25 V for 1 nm of its oxide (Maeng et al., Applied Physics Letters 96, 082905, 2010).", "limits": "There is no silicon channel, gate metal or fixed charge, and the layer was put at the interface by hand. The potentials have no explicit long-range electrostatics. PET-MAD's energies favour large dipoles more than r²SCAN's do, so it probably exaggerates differences between layers. The slab's free faces can set its gap. The melt's height is fixed by an assumed volume for each oxide, which the added thickness mostly repeats.", "note": "This is one small glass. Its step scatters from glass to glass by 0.6 to 1.2 V, depending on the layer, so only the mean of many is a prediction. A state's shares are as the DFT code divides it among the atoms, and another division would give other shares.", "zero_of_the_shifts": "The blank only adds HfO₂ to HfO₂, which should shift nothing, yet its vacuum step lies 0.26 ± 0.05 V from that of the stack with no layer, for an unknown cause. So the zero of these shifts is unsure by about that much, and those from the blank were mostly more negative than the measured ones.", "threshold_shift_of_all_cells_V": {"mean": -1.309, "standard_error": 0.075, "cells": 128, "mean_from_the_stack_with_no_layer": -1.045}, "r2SCAN": {"vacuum_step_hafnia_less_silica_eV": 1.547, "slab_gap_eV": 2.581, "highest_filled_state_shares": {"O": 0.95, "Si": 0.0, "Hf": 0.05, "Na": 0.0, "Ti": 0.0}, "lowest_empty_state_shares": {"O": 0.69, "Si": 0.26, "Hf": 0.0, "Na": 0.05, "Ti": 0.0}, "threshold_shift_V": -3.404, "largest_force_left_eV_per_angstrom": 2.082, "dopants": {"Na": {"effective_coordination_number": 3.69, "oxygen_bond_angstrom": 2.299, "share_of_its_oxygens_on_Si": 0.62, "share_of_its_oxygens_on_Hf": 0.38}, "Ti": {"effective_coordination_number": 3.91, "oxygen_bond_angstrom": 1.843, "share_of_its_oxygens_on_Si": 0.22, "share_of_its_oxygens_on_Hf": 0.67}}, "Si_O_Si_bridges": 45, "oxygens_on_one_Si": 6, "O_O_bonds": 0}, "structure_from_the_learned_potentials": {"cell_angstrom": [10.5, 10.5, 29.0], "elements": "O O Si O Si O O O O O Si Si O O O O O O O Si O O Si O O O O O Si O O O O Si O Si O Si O O Si O O O Si O O O Si O Si Si Si Si Si O O O O O O O O O Si Si Si Si O Si O Si Hf O O O Hf Hf O O O O O O Hf Hf O O O O O O O O O O O O O O O Hf Hf O O Hf Hf O O Hf Hf O O O Hf O O Hf Hf Hf O Hf O O O O O Hf O O Hf Hf O Hf O O O O Hf Hf O O Hf Hf Na O Na O O O Na Ti O Na O Na O Ti Na", "tags": "000100110111100000111011001101010000010101100100101111111100111110000000112212212121222121111221222222112111122221221122112121122211211112121112111111111111111", "positions_angstrom": [[3.497, 2.172, 6.561], [4.709, 10.22, 8.888], [0.591, 2.062, 8.923], [7.374, 2.507, 9.668], [2.102, 1.363, 6.571], [1.678, 7.81, 5.464], [0.818, 2.157, 10.475], [6.151, 0.199, 10.819], [9.574, 1.588, 8.58], [8.702, 0.28, 10.645], [7.072, 4.049, 10.006], [9.479, 5.259, 11.692], [5.944, 4.144, 11.148], [1.025, 2.388, 5.906], [9.637, 4.157, 6.654], [4.038, 8.484, 6.116], [7.383, 0.137, 8.53], [5.687, 0.768, 6.721], [4.742, 7.992, 11.226], [4.665, 4.868, 11.788], [9.822, 6.638, 10.853], [10.448, 8.305, 9.196], [4.906, 0.95, 9.964], [8.406, 4.627, 10.654], [1.365, 6.654, 7.844], [8.922, 6.267, 8.275], [7.886, 8.317, 10.0], [2.314, 7.705, 10.124], [2.509, 8.99, 6.222], [7.668, 9.247, 12.447], [2.26, 10.498, 5.696], [1.732, 2.295, 12.743], [4.19, 7.248, 8.492], [8.236, 1.189, 9.398], [9.948, 6.637, 5.929], [6.011, 10.142, 7.863], [7.526, 5.428, 6.234], [3.89, 7.21, 10.097], [5.747, 3.474, 6.636], [3.185, 7.969, 13.453], [4.978, 2.168, 7.176], [8.984, 5.614, 13.157], [0.396, 4.418, 11.651], [4.911, 2.234, 8.819], [9.001, 5.64, 6.783], [5.816, 8.284, 13.834], [5.216, 6.1, 6.596], [1.629, 1.094, 8.12], [0.371, 2.745, 11.96], [0.963, 3.523, 8.283], [4.606, 7.652, 12.899], [9.158, 7.364, 9.538], [4.992, 1.128, 14.791], [3.3, 2.124, 12.438], [7.525, 9.695, 10.929], [3.825, 5.628, 10.567], [5.033, 6.02, 12.863], [3.797, 3.692, 12.446], [6.573, 4.87, 8.689], [2.074, 9.091, 7.774], [6.277, 0.401, 14.062], [3.782, 1.422, 11.023], [9.501, 2.383, 12.565], [3.857, 1.217, 13.625], [6.995, 9.456, 13.916], [6.244, 4.941, 7.082], [4.938, 7.596, 7.124], [1.471, 7.997, 8.769], [6.199, 8.6, 7.396], [1.042, 6.544, 6.245], [1.518, 5.007, 5.961], [0.704, 3.779, 6.681], [10.004, 8.874, 19.448], [4.65, 2.591, 19.484], [6.331, 6.489, 21.721], [9.831, 3.966, 21.532], [6.368, 3.775, 19.474], [8.081, 5.373, 22.014], [8.076, 9.252, 23.467], [8.169, 7.88, 19.351], [6.331, 3.964, 21.53], [8.058, 5.124, 19.903], [2.83, 6.488, 21.723], [0.924, 10.169, 16.287], [4.58, 5.374, 22.013], [1.079, 0.126, 21.999], [8.084, 6.814, 23.534], [8.056, 2.592, 19.683], [9.83, 1.245, 21.713], [0.998, 2.507, 19.535], [10.246, 7.703, 17.622], [8.049, 10.403, 19.919], [4.648, 5.166, 19.763], [4.578, 9.253, 23.471], [4.58, 6.813, 23.536], [7.642, 4.294, 15.337], [6.328, 9.216, 21.518], [4.578, 4.0, 23.482], [9.83, 6.491, 21.712], [4.578, 1.558, 23.528], [9.831, 9.219, 21.516], [6.331, 7.963, 23.104], [4.455, 6.091, 17.875], [4.739, 10.318, 19.706], [2.83, 9.214, 21.517], [8.193, 6.331, 18.089], [9.854, 3.691, 19.421], [0.833, 10.409, 19.644], [6.394, 2.421, 17.641], [1.079, 5.374, 22.012], [9.831, 7.961, 23.098], [1.081, 4.0, 23.484], [1.08, 1.557, 23.53], [1.135, 4.974, 19.905], [2.83, 7.962, 23.104], [2.829, 1.24, 21.712], [8.382, 6.799, 16.12], [4.722, 1.037, 18.098], [9.83, 2.707, 23.111], [6.33, 2.706, 23.11], [9.75, 2.219, 17.768], [0.855, 0.94, 17.96], [8.079, 3.999, 23.486], [2.871, 7.231, 17.516], [2.828, 3.964, 21.528], [5.785, 7.534, 18.285], [2.777, 1.68, 17.932], [4.578, 0.124, 21.998], [1.075, 6.812, 23.534], [6.33, 1.241, 21.715], [8.063, 1.12, 18.285], [2.752, 3.462, 19.438], [8.08, 1.557, 23.532], [1.206, 6.344, 18.324], [0.941, 7.58, 19.8], [0.483, 5.071, 15.44], [2.729, 4.705, 17.899], [1.079, 9.252, 23.47], [9.842, 8.925, 16.049], [8.08, 0.127, 21.998], [6.501, 10.356, 17.831], [4.892, 5.253, 16.06], [6.392, 9.075, 19.385], [2.83, 2.706, 23.108], [2.856, 8.937, 15.707], [0.015, 7.66, 14.647], [6.664, 6.273, 14.603], [8.128, 9.382, 15.028], [9.867, 5.178, 18.053], [5.469, 2.638, 15.056], [2.665, 4.501, 15.53], [9.667, 5.988, 14.925], [6.603, 4.995, 17.854], [1.094, 7.903, 12.681], [9.397, 10.14, 17.774], [7.905, 2.439, 13.975], [4.44, 0.395, 16.1], [6.224, 3.904, 16.213], [1.672, 4.998, 9.853]]}, "structure_after_r2SCAN": {"cell_angstrom": [10.5, 10.5, 29.0], "elements": "O O Si O Si O O O O O Si Si O O O O O O O Si O O Si O O O O O Si O O O O Si O Si O Si O O Si O O O Si O O O Si O Si Si Si Si Si O O O O O O O O O Si Si Si Si O Si O Si Hf O O O Hf Hf O O O O O O Hf Hf O O O O O O O O O O O O O O O Hf Hf O O Hf Hf O O Hf Hf O O O Hf O O Hf Hf Hf O Hf O O O O O Hf O O Hf Hf O Hf O O O O Hf Hf O O Hf Hf Na O Na O O O Na Ti O Na O Na O Ti Na", "tags": "000100110111100000111011001101010000010101100100101111111100111110000000112212212121222121111221222222112111122221221122112121122211211112121112111111111111111", "positions_angstrom": [[3.497, 2.172, 6.561], [4.709, 10.22, 8.888], [0.591, 2.062, 8.923], [7.394, 2.517, 9.613], [2.102, 1.363, 6.571], [1.678, 7.81, 5.464], [0.846, 2.108, 10.467], [6.108, 0.248, 10.811], [9.574, 1.588, 8.58], [8.659, 0.27, 10.647], [7.018, 4.021, 10.006], [9.425, 5.208, 11.708], [5.823, 4.009, 11.064], [1.025, 2.388, 5.906], [9.637, 4.157, 6.654], [4.038, 8.484, 6.116], [7.383, 0.137, 8.53], [5.687, 0.768, 6.721], [4.813, 7.827, 11.179], [4.553, 4.695, 11.757], [9.794, 6.583, 10.848], [10.448, 8.305, 9.196], [4.861, 0.952, 9.946], [8.294, 4.646, 10.702], [1.365, 6.654, 7.844], [8.922, 6.267, 8.275], [7.884, 8.322, 10.019], [2.316, 7.665, 10.112], [2.509, 8.99, 6.222], [7.522, 9.287, 12.453], [2.26, 10.498, 5.696], [1.64, 2.216, 12.776], [4.19, 7.248, 8.492], [8.236, 1.189, 9.398], [9.948, 6.637, 5.929], [6.011, 10.142, 7.863], [7.526, 5.428, 6.234], [3.874, 7.102, 10.09], [5.747, 3.474, 6.636], [3.168, 7.872, 13.308], [4.978, 2.168, 7.176], [8.978, 5.447, 13.196], [0.315, 4.328, 11.621], [4.911, 2.234, 8.819], [9.001, 5.64, 6.783], [5.813, 8.075, 13.797], [5.216, 6.1, 6.596], [1.629, 1.094, 8.12], [0.313, 2.669, 11.94], [0.963, 3.523, 8.283], [4.605, 7.486, 12.857], [9.152, 7.362, 9.558], [4.516, 0.682, 14.705], [3.178, 1.923, 12.369], [7.462, 9.708, 10.935], [3.727, 5.509, 10.538], [4.944, 5.844, 12.815], [3.756, 3.47, 12.423], [6.573, 4.87, 8.689], [2.074, 9.091, 7.774], [6.065, 0.292, 14.146], [3.622, 1.37, 10.873], [9.417, 2.232, 12.425], [3.649, 0.685, 13.289], [6.837, 9.368, 13.94], [6.244, 4.941, 7.082], [4.938, 7.596, 7.124], [1.471, 7.997, 8.769], [6.199, 8.6, 7.396], [1.042, 6.544, 6.245], [1.518, 5.007, 5.961], [0.704, 3.779, 6.681], [9.947, 8.325, 19.15], [4.438, 2.027, 19.266], [6.122, 5.952, 21.423], [9.622, 3.428, 21.233], [6.108, 3.217, 19.202], [7.872, 4.836, 21.715], [7.868, 8.715, 23.169], [8.082, 7.45, 18.934], [6.122, 3.427, 21.231], [7.789, 4.636, 19.593], [2.621, 5.951, 21.424], [0.862, 10.104, 15.954], [4.371, 4.837, 21.715], [0.87, -0.411, 21.701], [7.875, 6.276, 23.235], [7.825, 2.109, 19.403], [9.621, 0.708, 21.415], [0.756, 2.037, 19.295], [10.423, 7.478, 17.109], [7.795, 9.936, 19.617], [4.422, 4.626, 19.489], [4.369, 8.716, 23.173], [4.372, 6.276, 23.238], [6.998, 3.536, 14.833], [6.119, 8.679, 21.219], [4.37, 3.462, 23.184], [9.622, 5.954, 21.413], [4.369, 1.02, 23.23], [9.622, 8.682, 21.217], [6.122, 7.426, 22.805], [4.249, 5.605, 17.63], [4.537, 9.75, 19.386], [2.621, 8.677, 21.219], [7.774, 5.82, 17.855], [9.614, 3.296, 19.111], [0.718, 9.895, 19.398], [6.131, 1.87, 17.352], [0.87, 4.836, 21.714], [9.622, 7.424, 22.8], [0.872, 3.463, 23.186], [0.871, 1.02, 23.232], [0.934, 4.452, 19.54], [2.621, 7.425, 22.806], [2.62, 0.703, 21.413], [8.263, 6.319, 15.891], [4.497, 0.507, 17.846], [9.621, 2.17, 22.813], [6.121, 2.169, 22.811], [9.508, 1.85, 17.488], [0.646, 0.598, 17.818], [7.87, 3.462, 23.187], [2.766, 6.812, 17.319], [2.62, 3.427, 21.23], [5.739, 6.931, 18.064], [2.585, 1.269, 17.713], [4.37, -0.413, 21.699], [0.866, 6.275, 23.235], [6.121, 0.704, 21.417], [7.84, 0.668, 18.02], [2.548, 2.974, 19.163], [7.871, 1.02, 23.233], [1.03, 5.794, 17.858], [0.73, 6.954, 19.43], [0.668, 5.239, 15.619], [2.591, 4.211, 17.589], [0.87, 8.715, 23.172], [9.855, 8.871, 15.823], [7.871, -0.41, 21.7], [6.316, 9.837, 17.523], [4.654, 4.95, 15.749], [6.258, 8.594, 19.102], [2.621, 2.169, 22.809], [2.676, 8.406, 15.624], [-0.115, 7.639, 14.285], [6.656, 5.802, 14.402], [8.031, 9.356, 14.975], [9.581, 4.817, 17.788], [4.3, 2.268, 15.228], [2.582, 3.871, 15.31], [9.776, 6.003, 14.89], [6.285, 4.414, 17.543], [1.171, 8.136, 12.585], [9.325, 9.792, 17.579], [7.972, 1.874, 13.894], [4.083, -0.318, 15.88], [5.735, 3.403, 15.945], [1.541, 5.054, 9.888]]}, "run_times": ["melt and quench of 2 cells with the learned potential PET-MAD, 64 runs (159 atoms): 2,550 to 6,234 s each on 4 vCPUs (AMD EPYC, Intel Xeon).", "r²SCAN relaxation, 128 runs (159 atoms): 99 to 938 s each on 16 vCPUs (AMD EPYC, Intel Xeon).", "HSE06 single point, 4 runs (159 atoms): 542 to 815 s each on 16 vCPUs (AMD EPYC, Intel Xeon)."]}